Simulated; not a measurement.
{"step": "Si3H8* → SiH3SiH2SiH2* + H*", "covered_by": "CH2CHCH2*, 4 in the cell, or 3.4 a nm²", "face": "CoSi(100)", "about": "Part of a network of reactions for the thermal atomic layer deposition of CoSi on itself. The slab was cut from the crystal at rev-vdW-DF2's lattice (a = 4.419 Å), and is 7.5 Å thick, with its lowest 50% of atoms held and Co and Si outermost. In rev-vdW-DF2 it had the lowest surface energy, by only 1 to 3%, of 29 endings of 6 low-index faces that aren't polar, each in its smallest cell, at chemical potentials midway between those of the film's equilibria with its two neighbouring solids. In rev-vdW-DF2's tests of this slab with Cl, CO and an adatom, a finer k-mesh than the energies' moved an energy of adsorption by up to 0.008 eV (0.5%), a wider cell (where the site was the same) by 0.005 eV (0.3%), and more held layers by 0.01 eV (0.7%), where the percentages are of those energies' mean size. The clean slab has no moment in rev-vdW-DF2, but r²SCAN+rVV10 has a magnetic state that is 20 meV an atom lower, which isn't used.", "method": "Plane-wave PAW DFT in our DFT code. rev-vdW-DF2 made the structures and vibrations, from starts that learned potentials proposed, and r²SCAN+rVV10, optB88-vdW and RPBE are single points on those structures. optB88-vdW is close kin to rev-vdW-DF2, so their agreement shows little. RPBE has no dispersion, so it binds large fragments too weakly, to the slab and to each other. A star marks what is adsorbed. Energies are electronic, with no zero-point energy unless they say so. PET-MAD ran with D3 dispersion. The slab is Co48Si48, with its lowest 48 atoms held, in a cell of 1.17 nm² by 25 Å, with a dipole correction. Its k-mesh is 2×2 shifted for structures and 3×3 for energies, which are extrapolated from a Gaussian smearing of 0.2 eV. Each energy had a search for lower electronic states. rev-vdW-DF2's also tested for a magnet, and the other methods have spin only where it found one. In a bond or a structure the slab's atoms are marked (s) and the layer's (l), and z is from the slab's highest atom under the layer alone. Atoms count as bonded within 1.22 times the sum of their covalent radii plus 0.1 Å, and hollows of different stacking aren't told apart. Wavenumbers are with the slab held still, so by the reduced mass the stretch of a bond to one of its atoms is too low, by up to about half where that atom is much the lighter. The layer is held still too, so the stretch of a heavy atom's bond to one of its light atoms can be several times too low. The layer's copies are spectators, and whatever the equation names is added to them. Every structure has that same count, which stay whole on the slab but are arranged anew, and its energy is taken against the layer alone, as its own search arranged it, which needn't be the lowest way. What is added can squeeze the spectators into the rest of a small cell, which can cost more than on a wide face at this coverage. Only a metal atom that is added, bare or in a complex, may bond to spectators, and not if one of its ligands is their like. Any other bond to one counts as another species, and so as another step. Whether such a layer would form, or last at a process's temperature, isn't tested here. Each reactant and product is at its lowest found, in a cell of its own with the whole layer. But Si3H8* was sought by landing the free molecule, so a lower form may lie behind a barrier. A path may pass through such a form, and the values still count from the given one.", "the_layer_alone_in_rev-vdW-DF2": {"copies_by_their_bonds": {"C to 1 Co (×2); C to 1 Si": 4}}, "search": "The learned potential PET-MAD began 18 scans and 40 guesses with the bonds half made, tried tops in 64 further arrangements of the spectators, and refined the lowest. DFT tried 3 of its lowest paths, and a lower one may exist. Moves between sites, of the spectators too, are taken to be faster than the step.", "known_errors": ["Against 15 barriers of small molecules on Ru, Rh, Ir and NiAl, derived from measurements (three are those of functionals that match molecular beams, one of them RPBE), the mean absolute error was 0.41 eV (46% of the mean size) in rev-vdW-DF2, 0.50 (55%) in r²SCAN+rVV10, 0.35 (39%) in optB88-vdW and 0.16 (18%) in RPBE. On average rev-vdW-DF2 put the 7 from the gas 0.56 eV (77%) too low, the 5 splittings on the surface 0.29 eV (31%) too low and the 3 recombinations 0.28 eV (22%) too high. In rev-vdW-DF2, 29 differences between them of over 0.2 eV (0.87 on average) were 58% off, and 86% had the right sign. So rev-vdW-DF2 missed our pass mark (0.2 eV and 25%, with differences under 50% off and 85% right in sign). RPBE met it. Trends between faces are barely tested. No measured case had a halogen, a precursor or a large ligand, or was on Mo or a silicide.", "That check is of clean faces. Among spectators only two values were checked, water's binding among O on Ru and CO's barrier to burning among O on Rh (with 0.44 of a layer, against the measured 0.5), and the mean absolute error was 0.18 eV (20% of the mean size) in rev-vdW-DF2, 0.33 (37%) in r²SCAN+rVV10, 0.18 (21%) in optB88-vdW and 0.27 (30%) in RPBE. These are too few for a pass.", "A lower arrangement may exist. A fragment that is no step's reactant has seldom had such a start.", "Of 161 random states and tops on covered faces, a search twice as long from another seed found one lower by over 0.1 eV for 29 (18%), by 1.12 eV at most, and only a higher one for 25. It found one for 1 of the 2 that had none.", "In 14 random cases with no spin in the narrower cells, VASP's r²SCAN+rVV10 gave the saddles' heights over their two ends within 0.008 eV of this program's on average (1.0% of their mean size), and 0.04 eV at worst."], "outcome": "The top is a saddle that was converged on DFT's forces, with a negative curvature along its mode. DFT relaxations from its two sides gave the structures before and after it. Those could stop at 0.05 eV/Å, so either may be a shelf and no true minimum.", "top_above_the_reactants_eV": {"covered": {"rev-vdW-DF2": 0.06, "r²SCAN+rVV10": 0.07, "optB88-vdW": 0.08, "RPBE": 0.07, "range": "0.02 eV, of values near zero (0.02 eV without RPBE)"}, "clean": {"rev-vdW-DF2": 0.22, "r²SCAN+rVV10": 0.34, "optB88-vdW": 0.22, "RPBE": 0.21}}, "top_above_the_free_molecule_eV": {"covered": {"rev-vdW-DF2": -1.59, "r²SCAN+rVV10": -1.99, "optB88-vdW": -1.41, "RPBE": 0.42, "range": "2.41 eV, 178% of their mean size (0.58 eV without RPBE)", "signs": "differ, but only by RPBE's"}, "clean": {"rev-vdW-DF2": -3.25, "r²SCAN+rVV10": -3.67, "optB88-vdW": -2.94, "RPBE": -1.89}}, "top_above_the_products_eV": {"covered": {"rev-vdW-DF2": 0.02, "r²SCAN+rVV10": 0.14, "optB88-vdW": -0.2, "RPBE": -0.04, "range": "0.34 eV, of values near zero (0.34 eV without RPBE)"}}, "reaction_energy_eV": {"covered": {"rev-vdW-DF2": 0.04, "r²SCAN+rVV10": -0.07, "optB88-vdW": 0.28, "RPBE": 0.11, "range": "0.35 eV, 280% of their mean size (0.35 eV without RPBE)", "signs": "differ"}}, "rise_of_the_top_from_the_clean_face_eV": {"rev-vdW-DF2": 1.66, "r²SCAN+rVV10": 1.68, "optB88-vdW": 1.53, "RPBE": 2.32, "range": "0.79 eV, 44% of their mean size (0.15 eV without RPBE)", "signs": "agree"}, "entrance": "PET-MAD pressed the molecule through the layer onto the slab and lifted it off in several ways, and DFT relaxed only the highest point of the lowest one or two, with the height of its centre held and springs that keep its bonds from stretching far, which can raise it. A point whose layer then moved by over 0.8 Å is passed over, so the easiest way in may be lower. It lay 5.1 Å from the slab, and at -0.27 eV against the free molecule in rev-vdW-DF2. So no clear barrier over the gas was seen, but the potential may hide one further in.", "rates": {"about": "By transition-state theory, at kT/h over the highest in free energy of the top and the two sides, with no tunnelling, diffusion or count of equivalent paths. Where two fragments meet, a constant is per site, and is to be multiplied by both coverages. The adsorbate's atoms vibrate harmonically on a rigid slab, with imaginary modes and those under 50 cm⁻¹ raised to that, which understates the entropy of what is loosely bound. They leave out the layer's own vibrations and the entropy of its arrangements.", "°C": [200, 300, 400], "forward": {"rev-vdW-DF2_zero_point_change_to_the_top_eV": -0.06, "rev-vdW-DF2_prefactor_over_the_top_at_300_°C_per_s": "1.1e+13", "log10_rate_constant_per_s": {"rev-vdW-DF2": [11.6, 11.6, 11.7], "r²SCAN+rVV10": [12.8, 12.6, 12.5], "optB88-vdW": [9.1, 9.5, 9.9], "RPBE": [10.8, 11.0, 11.1], "range": [3.7, 3.1, 2.6], "range_without_RPBE": [3.7, 3.1, 2.6]}}, "backward": "In every method its free energy only falls, so it's at the theory's ceiling of kT/h, about 1e13 per s.", "from_the_gas": {"about": "Of an ideal gas that is trapped at every collision, and then either leaves or takes this step, on 15 sites a nm². It assumes a free way to where the path begins, which may be a ready hole in the layer, so the real chance may be orders of magnitude lower.", "collisions_per_site_and_s_at_10_Pa": [8400.0, 7600.0, 7000.0], "log10_chance_per_collision_if_the_way_in_is_free": {"rev-vdW-DF2": [0.0, 0.0, 0.0], "r²SCAN+rVV10": [0.0, 0.0, 0.0], "optB88-vdW": [0.0, 0.0, 0.0], "RPBE": [-12.7, -11.7, -11.0], "range": [12.7, 11.7, 11.0], "range_without_RPBE": [0.0, 0.0, 0.0]}}}, "in_rev-vdW-DF2": {"apart": {"Si3H8*": "Si to 1 Co and 1 Si (×2); H to 1 Co (×2)", "H*": "H to 2 Co", "SiH3SiH2SiH2*": "Si to 2 Co and 2 Si; H to 1 Co (×3); Si to 1 Co and 1 Si (×2)"}, "along_the_path": {"before": {"eV_against_the_top_on_the_structures_mesh": -0.06, "parting_Si8–H10_Å": 1.8, "bonded": "Si to 1 Co and 1 Si (×2); H to 1 Co (×2)"}, "top": {"eV_against_the_top_on_the_structures_mesh": 0.0, "parting_Si8–H10_Å": 2.3, "bonded": "Si to 1 Co and 1 Si (×2); H to 1 Co (×2)"}, "after": {"eV_against_the_top_on_the_structures_mesh": -0.08, "parting_Si8–H10_Å": 2.8, "bonded": "Si to 1 Co and 1 Si (×2); H to 1 Co; H to 2 Co"}}, "at_the_top": {"bonds_to_the_slab_Å": {"Si5–Co(s)": [2.36], "Si5–Si(s)": [2.58], "H7–Co(s)": [1.53], "Si8–Co(s)": [2.27], "Si8–Si(s)": [2.63], "H10–Co(s)": [1.52]}, "own_bonds_Å": {"Si1–H2": 1.49, "Si1–H3": 1.5, "Si1–H4": 1.5, "Si1–Si5": 2.38, "Si5–H6": 1.5, "Si5–H7": 1.73, "Si5–Si8": 2.49, "Si8–H9": 1.5, "Si8–H11": 1.5}, "bader_charge_e": -0.13, "bader_charges_e": {"Si1": 1.91, "Si5": 0.94, "Si8": 1.45}, "work_function_eV": {"the_layer_alone": 4.07, "with_it": 4.42}, "wavenumbers_cm-1": "403i 74 88 116 138 162 195 223 285 323 412 418 447 461 490 493 602 610 671 730 845 906 913 949 1009 1796 1826 2078 2102 2116 2139 2142 2167", "to_the_nearest_spectators_Å": ["H6–H(l) 1.86", "H9–H(l) 2.11", "Si8–H(l) 2.63"], "structure_Å": "Si1 0.00 0.00 4.02; H2 1.39 0.52 4.16; H3 -0.22 -1.05 5.06; H4 -0.95 1.13 4.28; Si5 -0.52 -1.09 1.97; H6 -1.80 -1.69 2.48; H7 -0.88 0.43 1.24; Si8 1.34 -2.76 1.92; H9 0.77 -3.87 2.74; H10 3.25 -3.33 0.78; H11 2.30 -2.12 2.88; Si(s) -0.03 -2.27 -0.28; Co(s) -0.91 -0.17 -0.17; Co(s) 2.09 -3.18 -0.19; H(l) -2.58 -3.27 1.91; H(l) 0.49 -5.80 1.93; H(l) 2.23 -0.29 2.00"}}, "notes": ["The clean face's top is no saddle.", "Where a top lies below the reactants or the products, the barrier is only the rise to the higher of those.", "In RPBE the reactant lies above the free molecule at this structure, so barriers and rates from that state mean little there."], "doubts": ["Some of these results are doubtful; see the notes after them."], "notes_on_the_results": {"doubts": ["On PET-MAD 19 of 56 starts of Si3H8* broke up, so it may split where it reaches the slab, as most of those starts put it in a ready hole in the layer. Its state is only the lowest that stayed whole.", "In rev-vdW-DF2 2 of 4 starts of Si3H8* on the clean face didn't stay as they were. The lowest of those became SiH3SiH2SiH2* + H*, 0.19 eV above the given state, which may be short-lived.", "On PET-MAD 58 of 112 starts of Si3H8* on the clean face broke up, so it may split as it lands. Its state is only the lowest that stayed whole.", "In rev-vdW-DF2 1 of 3 starts of SiH3SiH2SiH2* on the clean face didn't stay as they were. The lowest of those became SiH3SiHSiH2* + H*, 0.14 eV above the given state, which may be short-lived."]}, "run_times": ["a search for a fragment's layers with the learned potential PET-MAD (176 atoms): 5,891 s on 16 vCPUs (AMD EPYC).", "anneals by molecular dynamics, and relaxations with a learned potential, and not DFT (128 atoms): 136 s on one shared H100.", "relaxations with a learned potential, and not DFT (128 atoms): 2 s on one shared H100.", "rev-vdW-DF2 relaxation of a slab in our DFT code, 5 runs (128 atoms): 134 to 301 s each on 16 vCPUs (AMD EPYC, Intel Xeon).", "rev-vdW-DF2 single point on a slab in our DFT code, with a search for lower electronic states, 4 runs (128 to 139 atoms): 40 to 891 s each on 16 vCPUs (AMD EPYC, Intel Xeon).", "a search for a fragment's poses with the learned potential PET-MAD (107 atoms): 1,563 s on 16 vCPUs (AMD EPYC).", "a search for a step's saddles with the learned potential PET-MAD, 2 runs (107 to 139 atoms): 1,410 to 2,396 s each on 16 vCPUs (AMD EPYC).", "a search for a fragment's poses among spectators with the learned potential PET-MAD (139 atoms): 1,706 s on 16 vCPUs (AMD EPYC).", "rev-vdW-DF2 search for a saddle and its ends in our DFT code, with the learned potential PET-MAD choosing the steps (139 atoms): 2,046 s on 16 vCPUs (Intel Xeon).", "r²SCAN+rVV10 single point on a slab in our DFT code, with a search for lower electronic states, 2 runs (128 to 139 atoms): 271 to 274 s each on 16 vCPUs (Intel Xeon).", "optB88-vdW single point on a slab in our DFT code, with a search for lower electronic states, 2 runs (128 to 139 atoms): 72 to 144 s each on 16 vCPUs (Intel Xeon).", "RPBE single point on a slab in our DFT code, with a search for lower electronic states, 2 runs (128 to 139 atoms): 50 to 55 s each on 16 vCPUs (AMD EPYC).", "rev-vdW-DF2 force constants of an adsorbate by finite differences in our DFT code, 2 runs (139 atoms): 1,549 to 1,841 s each on 16 vCPUs (Intel Xeon)."]}